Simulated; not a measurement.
{"formula": "Ba6BiB3S12", "space_group": "P2_1/c", "property": "relaxed structure and ground state", "method": {"name": "r²SCAN-L", "program": "VASP 6.6.1", "in_general": "The crystal is relaxed with density functional theory in VASP, a plane-wave PAW code, using r²SCAN-L, a meta-GGA functional that takes the density's Laplacian in place of the orbitals' kinetic energy, with spin. DFT starts from a learned potential's guess (PET-MAD or PET-OMat) where that lies near the starting structure, and from the starting structure too where the guess goes far. A few collinear magnetic orders are tried wherever a moment survives, and the relaxation keeps the starting symmetry unless such an order lowers it. All this is at 0 K, for perfectly ordered crystals, without zero-point energy, spin–orbit coupling, a Hubbard U or long-range dispersion forces. VASP gives the energies, forces and stresses, and our own optimiser moves the atoms and the cell, with the stress corrected for the finite cutoff. With moments it converges badly in VASP at these settings. In our tests on 16 small magnets a tenth of its runs failed, and only four crystals had a result after four or more hours on 16 CPUs. Four elements that it doesn't take here converged in it to energies that seem too low by over 0.1 eV per atom, and a compound could do the same.", "caveats": ["Spin–orbit coupling, which is left out, may narrow this gap. In our tests on 266 insulators with bismuth, pooled over methods from PBE and r²SCAN to hybrids and G₀W₀, it took 0.45 eV off the gap in the median, and up to 1.7.", "In our tests this functional took one or more elements, which it isn't run on, to energies that seem too low by over 0.1 eV per atom. A compound could do the same."]}, "values": {"volume_Å3_per_atom": 25.78, "density_g_per_cm3": 4.25, "formation_energy_eV_per_atom": -1.609, "band_gap_eV": 2.74, "least_direct_gap_eV": 2.75, "magnetic_order": "none"}, "structure": {"cell": {"a": 12.954, "b": 21.153, "c": 8.457, "beta": 101.83}, "sites": [["Ba", "4e", 0.012, 0.1564, 0.3631], ["Ba", "4e", 0.1093, 0.6333, 0.6631], ["Ba", "4e", 0.2622, 0.082, 0.0626], ["Ba", "4e", 0.2681, 0.0113, 0.5538], ["Ba", "4e", 0.368, 0.6385, 0.4069], ["Ba", "4e", 0.4875, 0.6651, 0.9685], ["Bi", "4e", 0.2589, 0.2466, 0.7377], ["B", "4e", 0.0568, 0.0071, 0.7684], ["B", "4e", 0.2413, 0.7214, 0.0282], ["B", "4e", 0.4718, 0.5306, 0.7338], ["S", "4e", 0.0789, 0.0167, 0.2427], ["S", "4e", 0.0931, 0.0859, 0.7087], ["S", "4e", 0.1049, 0.2054, 0.0273], ["S", "4e", 0.1458, 0.733, 0.3906], ["S", "4e", 0.1634, 0.5473, 0.3492], ["S", "4e", 0.2261, 0.6361, 0.0334], ["S", "4e", 0.2623, 0.1516, 0.4171], ["S", "4e", 0.3378, 0.5564, 0.7332], ["S", "4e", 0.3552, 0.7428, 0.6594], ["S", "4e", 0.4042, 0.2063, 0.106], ["S", "4e", 0.4338, 0.0873, 0.8155], ["S", "4e", 0.4929, 0.5502, 0.2074]], "relaxed_in": "r²SCAN-L", "starting_structure": "a measured one from the Crystallography Open Database", "before_relaxation": {"space_group": "P2_1/c", "cell": {"a": 12.946, "b": 21.17, "c": 8.421, "beta": 101.69}, "sites": [["Ba", "4e", 0.0121, 0.1581, 0.3697], ["Ba", "4e", 0.1096, 0.6322, 0.659], ["Ba", "4e", 0.2637, 0.0824, 0.0614], ["Ba", "4e", 0.2684, 0.012, 0.5496], ["Ba", "4e", 0.369, 0.6377, 0.4052], ["Ba", "4e", 0.4862, 0.6665, 0.9697], ["Bi", "4e", 0.26, 0.247, 0.738], ["B", "4e", 0.057, 0.0057, 0.7698], ["B", "4e", 0.2371, 0.7207, 0.0279], ["B", "4e", 0.472, 0.5306, 0.7349], ["S", "4e", 0.0785, 0.0187, 0.2383], ["S", "4e", 0.0923, 0.0848, 0.7096], ["S", "4e", 0.1096, 0.2049, 0.0266], ["S", "4e", 0.135, 0.7372, 0.3934], ["S", "4e", 0.1645, 0.5486, 0.3459], ["S", "4e", 0.2303, 0.6353, 0.0316], ["S", "4e", 0.2629, 0.1525, 0.4189], ["S", "4e", 0.3371, 0.5563, 0.7297], ["S", "4e", 0.3468, 0.74, 0.659], ["S", "4e", 0.4086, 0.206, 0.1158], ["S", "4e", 0.4334, 0.0874, 0.8146], ["S", "4e", 0.4934, 0.5497, 0.2036]]}}, "measured": ["The calculation began from the structure of COD 4342933 (Li et al., Inorganic Chemistry, 2015, doi:10.1021/acs.inorgchem.5b00189)."], "notes_on_the_results": {"notes": ["Relaxed Ba₆BiB₃S₁₂: space group P2_1/c, 88 atoms in the primitive cell, 25.78 Å³ per atom, 4.25 g/cm³", "Neighbours: Ba1 has 8 S at 3.10 to 3.47 Å [1 more S at 3.97 Å]. Ba2 has 9 S (8 at 3.19 to 3.41 and 1 at 3.94 Å) [1 more S at 4.51 Å]. Ba3 and Ba6 have 9 S at 3.15 to 3.69 Å. Ba4 has 8 S at 3.16 to 3.35 Å. Ba5 has 9 S at 3.10 to 3.48 Å. Bi has 5 S (3 at 2.57 to 2.63 and 2 at 3.38 to 3.40 Å) [BiS₃ trigonal pyramid; 1 more S at 3.57 Å]. B1, B2 and B3 have 3 S at 1.80 to 1.83 Å. S1, S2, S4, S11 and S12 have 1 B at 1.80 to 1.83 Å and 4 Ba at 3.10 to 3.48 Å. S3 has 1 Bi at 2.59 Å and 4 Ba at 3.28 to 3.46 Å. S5, S6 and S8 have 1 B at 1.82 Å and 5 Ba at 3.16 to 3.59 Å. S7 and S10 have 2 Bi (1 at 2.57 to 2.63 and 1 at 3.38 to 3.40 Å) and 4 Ba at 3.18 to 3.69 Å. S9 has 1 B at 1.82 Å and 5 Ba (4 at 3.10 to 3.26 and 1 at 3.94 Å). The shortest Ba–B distance is 3.45 Å and Ba–Bi 3.92 Å.", "DFT ends in this structure both from the starting structure and from a learned potential's guess.", "Formation energy: −1.609 eV per atom, from bcc Ba (space group Im-3m), rhombohedral Bi (space group R-3m), α-rhombohedral B (space group R-3m) and orthorhombic S₈ (space group Fddd).", "Magnetism: no moments survive from a start with parallel spins.", "Band gap (r²SCAN-L): 2.74 eV, indirect, from the zone-boundary point k = (0.5, 0, 0) to a point near k = (0.05, 0, −0.1). At their nearest, the two edges' k-points lie 0.25 Å⁻¹ apart. The least direct gap is 2.75 eV, at a point near k = (0.05, 0, −0.1). Spin–orbit coupling, which is left out, may narrow this gap. In our tests on 266 insulators with bismuth, pooled over methods from PBE and r²SCAN to hybrids and G₀W₀, it took 0.45 eV off the gap in the median, and up to 1.7. Here k is in the reciprocal axes of the conventional cell."]}, "run_times": {"this_calculation": ["The learned potential PET-MAD, first guess at the structure, which DFT may not use (88 atoms): 37 s on 4 vCPUs (AMD EPYC).", "VASP, r²SCAN-L single point, 2 runs (88 atoms, 4 k-points, spin-polarised, light settings): 66 min to 1.7 h each on 16 vCPUs (AMD EPYC).", "VASP, r²SCAN-L single point (88 atoms, 12 k-points): 68 min on 32 vCPUs (AMD EPYC).", "The learned potential PET-OMat, finite-difference Hessian to precondition DFT's relaxation, 3 runs (88 atoms): 31 to 43 s each on 4 vCPUs (AMD EPYC), summing to 1.8 min.", "VASP, r²SCAN-L relaxation, 3 runs (88 atoms): from 49 min (3 k-points, 3 steps) to 1.7 h (4 k-points, 4 steps) on 32 vCPUs (AMD EPYC), summing to 3.7 h.", "VASP, r²SCAN-L single point with band energies (88 atoms, 6 k-points, bands at 99 k-points): 4.9 h on 32 vCPUs (AMD EPYC).", "Together these used 357 vCPU-hours."]}}